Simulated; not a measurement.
{"formula": "SrLaMg2Rh", "space_group": "P4/mmm", "property": "plasma frequency and Fermi velocity", "method": {"name": "r²SCAN", "program": "The DFT code and BoltzTraP2 26.3.1", "known_error": "In our tests on 28 metals, its plasma frequencies missed the measured ones by 13% in the median and were mostly too high, most of all in the magnets Fe and FeSn, at 1.7 and 2.6 times the measured."}, "notes": ["BoltzTraP2 interpolated the bands from 336 irreducible k-points. The sums over the Fermi surface are at 300 K, without spin–orbit coupling. The plasma frequency is Drude's, unscreened. All electrons are taken to have one mean free path λ, which isn't calculated. Correlations that make electrons heavier are left out."], "structure": {"cell": {"a": 5.351, "c": 5.233}, "sites": [["Sr", "1a", 0, 0, 0], ["La", "1c", 0.5, 0.5, 0], ["Mg", "2e", 0, 0.5, 0.5], ["Rh", "1d", 0.5, 0.5, 0.5]], "relaxed_in": "r²SCAN", "starting_structure": "a calculated one from the Alexandria database"}, "values": {"plasma_frequency_eV": 3.78, "rms_fermi_velocity_1e5_m_per_s": 5.24, "resistivity_times_mean_free_path_1e-16_ohm_m2": 18.5, "lowest_plasma_frequency_eV": 3.26, "highest_plasma_frequency_eV": 4.65, "resistivity_times_mean_free_path_along_best_axis_1e-16_ohm_m2": 12.4, "resistivity_times_mean_free_path_along_worst_axis_1e-16_ohm_m2": 24.5}, "ground_state": {"method": "r²SCAN", "program": "dft", "energy_above_hull_meV_per_atom": 74, "magnetic_order": "none"}, "notes_on_the_results": {"notes": ["The plasma frequency is 3.26 eV in the ab plane and 4.65 along c, with a root mean square of 3.78. On their own k-mesh, these sums have 0.60 states per eV and atom at the Fermi level.", "The resistivity times λ is 24.5 × 10⁻¹⁶ Ω m² in the ab plane and 12.4 along c, with a harmonic mean of 18.5."]}, "run_times": {"this_property": ["r²SCAN single point with band energies, 2 runs (5 atoms, 288 k-points): 7 s (bands at 60 k-points) and 18 s (bands at 140 k-points) on 4 vCPUs.", "r²SCAN single point with band energies, 3 runs (5 atoms, 288 k-points): from 7 s to 10 s (both of those: bands at 320 k-points) on 16 vCPUs (AMD EPYC), summing to 25 s.", "BoltzTraP2, band interpolation and Boltzmann transport, 3 runs (5 atoms, 3 bands): from 3 s (60 irreducible k-points) to 4 s (336 irreducible k-points) on 4 vCPUs (AMD EPYC), summing to 10 s.", "Together these used 9.0 vCPU-minutes."]}}